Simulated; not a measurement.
{"step": "SiI2CH3* → CH3* + SiI2*", "face": "ScSi(010)", "about": "Part of a network of reactions for the thermal atomic layer deposition of ScSi on itself. The slab was cut from the crystal at rev-vdW-DF2's lattice (a = 3.975, b = 9.870, c = 3.658 Å), and is 7.6 Å thick, with its lowest 50% of atoms held and Sc and Si outermost. In rev-vdW-DF2 it had the lowest surface energy of 26 endings of 9 low-index faces that aren't polar, each in its smallest cell, at chemical potentials midway between those of the film's equilibria with its two neighbouring solids. In rev-vdW-DF2's tests of this slab with Cl, CO and an adatom, a finer k-mesh than the energies' moved an energy of adsorption by up to 0.01 eV (0.6%), a wider cell (where the site was the same) by 0.007 eV (0.3%), and more held layers by 0.02 eV (1.1%), where the percentages are of those energies' mean size. Its low work function can bring the program's warning of density in the vacuum, but 7.5 Å more vacuum moved the energies of HN(CH₃)₂, CH₃ and Br by at most 0.001 eV (0.1% of their binding).", "method": "Plane-wave PAW DFT in our DFT code. rev-vdW-DF2 made the structures and vibrations, from starts that learned potentials proposed, and r²SCAN+rVV10, optB88-vdW and RPBE are single points on those structures. optB88-vdW is close kin to rev-vdW-DF2, so their agreement shows little, and RPBE has no dispersion, so it binds large fragments too weakly. A star marks what is adsorbed. Each fragment is alone in its cell on a clean face, where a film that grows is crowded and rough. Energies are electronic, with no zero-point energy unless they say so. The slab is Sc32Si32, with its lowest 32 atoms held, in a cell of 1.16 nm² by 25 Å, with a dipole correction. Its k-mesh is 2×2 shifted for structures and 3×3 for energies, which are extrapolated from a Gaussian smearing of 0.2 eV. Each energy had a search for lower electronic states. rev-vdW-DF2's also tested for a magnet, and the other methods have spin only where it found one. Wavenumbers are with the slab held still, so by the reduced mass the stretch of a bond to one of its atoms is too low, by up to about half where that atom is much the lighter. Reactants and products are each at their lowest found, and apart, from runs that aren't among those timed here. Atoms count as bonded within 1.22 times the sum of their covalent radii plus 0.1 Å, and hollows of different stacking aren't told apart.", "search": "The learned potential PET-MAD began 36 scans and 80 guesses with the bonds half made, and refined the lowest. Another learned potential climbed from 32 copies of the lowest tops. DFT tried 3 of the lowest paths, and a lower one may exist. Moves between sites and conformers are taken to be faster than the step. One calculator jumped between all these structures, which is the likely cause of any warning on its trajectory's energy.", "known_errors": ["Against 15 barriers of small molecules on Ru, Rh, Ir and NiAl, derived from measurements (three are those of functionals that match molecular beams, one of them RPBE), the mean absolute error was 0.41 eV (46% of the mean size) in rev-vdW-DF2, 0.50 (55%) in r²SCAN+rVV10, 0.35 (39%) in optB88-vdW and 0.16 (18%) in RPBE. On average rev-vdW-DF2 put the 7 from the gas 0.56 eV (77%) too low, the 5 splittings on the surface 0.29 eV (31%) too low and the 3 recombinations 0.28 eV (22%) too high. In rev-vdW-DF2, 29 differences between them of over 0.2 eV (0.87 on average) were 58% off, and 86% had the right sign. So rev-vdW-DF2 missed our pass mark (0.2 eV and 25%, with differences under 50% off and 85% right in sign). RPBE met it. Trends between faces are barely tested. No measured case had a halogen, a precursor or a large ligand, or was on Mo or a silicide.", "A random 162 steps were searched again on PET-MAD alone, about three times as hard and from another seed. In rev-vdW-DF2 its top was over 0.1 eV lower (about 14% of a typical barrier) in 24, and that much higher in 11. Only 10 of the lower ones were converged saddles that lead to the products, and those were at most 0.5 eV lower.", "As a test of the program alone, VASP made r²SCAN+rVV10 single points on the same structures for 1099 steps of smaller fragments without spin. Its barriers differed from our DFT code's by a mean 0.004 eV (0.6% of their mean size), and by at most 0.03."], "outcome": "On the lowest proposed path DFT couldn't converge this step's saddle, so the barrier is only an estimate, which may be too high or too low. The top is no stationary point: DFT relaxed it with its reacting coordinates held where PET-MAD's path was highest, and with springs on any other bond within the adsorbate that was about to part. ", "in_rev-vdW-DF2": {"apart": {"SiI2CH3*": "Si to 1 Sc; I to 1 Sc; I to 2 Sc", "CH3*": "C to 2 Sc"}, "at_the_top": {"bonds_to_the_slab_Å": {"C1–Sc(s)": [2.24], "Si5–Si(s)": [2.37], "Si5–Sc(s)": [3.01, 3.04, 3.22], "I6–Sc(s)": [2.78], "I7–Sc(s)": [2.8]}, "own_bonds_Å": {"C1–H2": 1.11, "C1–H3": 1.11, "C1–H4": 1.09, "Si5–I6": 3.01, "Si5–I7": 3.01}, "bader_charge_e": -1.5, "bader_charges_e": {"C1": -0.44, "H2": -0.02, "H3": -0.03, "H4": 0.05, "Si5": 0.07, "I6": -0.55, "I7": -0.58}, "work_function_eV": {"clean": 2.93, "with_it": 4.13}, "d_band_centre_of_the_bonded_atoms_when_clean_eV": 1.38, "largest_move_of_a_slab_atom_Å": 0.24, "wavenumbers_cm-1": "209i 11i 26 29 45 96 110 120 140 161 224 253 319 510 532 1004 1335 1399 2786 2888 3096", "structure_Å": "C1 0.00 0.00 2.46; H2 0.62 -0.91 2.30; H3 0.58 0.94 2.30; H4 -0.37 -0.01 3.49; Si5 -2.67 0.18 1.80; I6 -2.46 -2.61 2.89; I7 -2.25 2.97 2.85; Sc(s) 0.13 0.01 0.22; Si(s) -2.48 -0.02 -0.56; Sc(s) -2.69 2.70 0.10; Sc(s) -5.14 -0.02 0.10; Sc(s) -2.30 -2.70 0.11"}}, "notes": ["SiI2* has no energy, as it relaxed to SiI* + I*.", "Past the top further bonds part, to give CH3* + 2 I* + Si*, so the path doesn't end at the equation's products, and any backward rate follows only from detailed balance."], "run_times": ["a search for a fragment's poses with the learned potential PET-MAD (71 atoms): 426 s on 16 vCPUs (AMD EPYC).", "a search for a step's saddles with the learned potential PET-MAD (71 atoms): 2,701 s on 16 vCPUs (Intel Xeon).", "rev-vdW-DF2 search for a saddle and its ends in our DFT code, with the learned potential PET-MAD choosing the steps (71 atoms): 4,010 s on 16 vCPUs (AMD EPYC).", "rev-vdW-DF2 relaxation of a slab in our DFT code (64 atoms): 66 s on 16 vCPUs (Intel Xeon).", "rev-vdW-DF2 single point on a slab in our DFT code, with a search for lower electronic states, 3 runs (64 to 71 atoms): 26 to 831 s each on 16 vCPUs (AMD EPYC, Intel Xeon).", "r²SCAN+rVV10 single point on a slab in our DFT code, with a search for lower electronic states, 2 runs (64 to 71 atoms): 99 to 174 s each on 16 vCPUs (AMD EPYC, Intel Xeon).", "optB88-vdW single point on a slab in our DFT code, with a search for lower electronic states, 2 runs (64 to 71 atoms): 34 to 112 s each on 16 vCPUs (AMD EPYC, Intel Xeon).", "RPBE single point on a slab in our DFT code, with a search for lower electronic states, 2 runs (64 to 71 atoms): 32 to 48 s each on 16 vCPUs (AMD EPYC, Intel Xeon).", "searches for saddles and their ends with a learned potential, and not DFT (71 atoms): 24 s on one shared H100.", "rev-vdW-DF2 force constants of an adsorbate by finite differences in our DFT code, 2 runs (71 atoms): 232 to 370 s each on 16 vCPUs (AMD EPYC, Intel Xeon)."]}